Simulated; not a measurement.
{"series": "Ions by the loss of Cl from MCl3(hmds), in the gas", "what_changes": "the central atom, M", "about": "These values are gathered from the members' own records, and the series may have further members that aren't given here. A pair of members is compared in the methods that have both. The methods disagree on it if two put it in opposite orders, each by more than any stated margin, and it's otherwise too close to tell if one is within that margin. Signs are counted likewise. A percentage is null where the mean size is within the margin. Agreement between methods doesn't show that they're right.", "quantities": [{"quantity": "the threshold at 0 K of dissociative attachment, with the electron on what is lost, in eV", "methods_and_checks": ["A threshold is the least energy that an electron has to bring for the parts at rest, with no barrier or resonance calculated, and a negative one means that the step gives out energy. Single points in PySCF, in a triple-zeta basis with diffuse functions (quadruple zeta for CCSD(T)), on ωB97X-D3(BJ) structures, with a shared spin–orbit shift and, unless the value is vertical, zero-point energy. A member may never have been made. Each ion has the lowest form that any start reached. Other isomers weren't searched for, and may lie lower. Thresholds of attachment aren't checked against measurements."], "members": [{"member": "e⁻ + TiCl3(hmds) → TiCl2(hmds) + Cl⁻", "note": "TiCl2(hmds) has 2 further Ti–C contacts at a bonding distance (2.58, 2.59 Å) and 2 further Ti–Si contacts at a bonding distance (2.82, 2.83 Å).", "ωB97M-V": 0.17, "PBE0-D3(BJ)": 0.38, "r²SCAN-D4": 0.72, "B2GP-PLYP-D3(BJ)": 0.66}, {"member": "e⁻ + ZrCl3(hmds) → ZrCl2(hmds) + Cl⁻", "ωB97M-V": 1.38, "PBE0-D3(BJ)": 1.42, "r²SCAN-D4": 1.43, "B2GP-PLYP-D3(BJ)": 1.55}, {"member": "e⁻ + HfCl3(hmds) → HfCl2(hmds) + Cl⁻", "ωB97M-V": 1.68, "PBE0-D3(BJ)": 1.67, "r²SCAN-D4": 1.66, "B2GP-PLYP-D3(BJ)": 1.8}, {"member": "e⁻ + SiCl3(hmds) → SiCl2(hmds) + Cl⁻", "ωB97M-V": 1.17, "PBE0-D3(BJ)": 1.02, "r²SCAN-D4": 0.92, "B2GP-PLYP-D3(BJ)": 1.09}], "agreement": {"margin": 0.05, "all methods": {"on_each_member's_sign": {"agree": 4, "disagree": 0}, "on_each_pair's_order": {"agree": 6, "disagree": 0}}, "PBE0-D3(BJ) against ωB97M-V": {"on_each_member's_sign": {"agree": 4, "disagree": 0}, "on_each_pair's_order": {"agree": 6, "disagree": 0}, "mean_difference": 0.0225, "mean_absolute_difference_as_percent_of_the_mean_size": 9.3, "mean_absolute_difference_in_changes_between_members_as_percent_of_their_mean_size": 23.8}, "r²SCAN-D4 against ωB97M-V": {"on_each_member's_sign": {"agree": 4, "disagree": 0}, "on_each_pair's_order": {"agree": 6, "disagree": 0}, "mean_difference": 0.0825, "mean_absolute_difference_as_percent_of_the_mean_size": 19.8, "mean_absolute_difference_in_changes_between_members_as_percent_of_their_mean_size": 52.1}, "B2GP-PLYP-D3(BJ) against ωB97M-V": {"on_each_member's_sign": {"agree": 4, "disagree": 0}, "on_each_pair's_order": {"agree": 6, "disagree": 0}, "mean_difference": 0.175, "mean_absolute_difference_as_percent_of_the_mean_size": 19.5, "mean_absolute_difference_in_changes_between_members_as_percent_of_their_mean_size": 37.1}}}, {"quantity": "the threshold at 0 K of dissociative ionisation, in eV", "methods_and_checks": ["A threshold is the least energy that an electron has to bring for the parts at rest, with no barrier or resonance calculated, and a negative one means that the step gives out energy. Single points in PySCF, in a triple-zeta basis with diffuse functions (quadruple zeta for CCSD(T)), on ωB97X-D3(BJ) structures, with a shared spin–orbit shift and, unless the value is vertical, zero-point energy. A member may never have been made. Each ion has the lowest form that any start reached. Other isomers weren't searched for, and may lie lower. The check that follows covers only the members that are marked as within it. On 16 measured thresholds of dissociative ionisation (of halomethanes, three hydrides and three carbonyls), ωB97M-V is off by a mean of 0.25 eV (2.1%), which passes the limit of 3% that was set beforehand, as do its trends."], "members": [{"member": "e⁻ + TiCl3(hmds) → TiCl2(hmds)⁺ (rearranged) + Cl + 2 e⁻", "note": "TiCl2(hmds)⁺ has 1 stretched or broken Ti–C bond (3.49 Å). So this value isn't comparable with an intact ion's.", "ωB97M-V": 10.51, "PBE0-D3(BJ)": 10.4, "r²SCAN-D4": 10.49, "B2GP-PLYP-D3(BJ)": 10.47}, {"member": "e⁻ + ZrCl3(hmds) → ZrCl2(hmds)⁺ (rearranged) + Cl + 2 e⁻", "note": "ZrCl2(hmds)⁺ has 1 new Zr–Si contact at a bonding distance (2.87 Å) and 2 new Zr–C contacts at a bonding distance (2.46 Å). So this value isn't comparable with an intact ion's.", "ωB97M-V": 10.6, "PBE0-D3(BJ)": 10.48, "r²SCAN-D4": 10.58, "B2GP-PLYP-D3(BJ)": 10.59}, {"member": "e⁻ + HfCl3(hmds) → HfCl2(hmds)⁺ (rearranged) + Cl + 2 e⁻", "note": "HfCl2(hmds)⁺ has 2 new Hf–C contacts at a bonding distance (2.44 Å). So this value isn't comparable with an intact ion's.", "ωB97M-V": 10.69, "PBE0-D3(BJ)": 10.57, "r²SCAN-D4": 10.64, "B2GP-PLYP-D3(BJ)": 10.68}, {"member": "e⁻ + SiCl3(hmds) → SiCl2(hmds)⁺ (rearranged) + Cl + 2 e⁻", "note": "SiCl2(hmds)⁺ has 1 stretched or broken C–Si bond (4.02 Å), 2 new Si–C contacts at a bonding distance (1.83, 2.03 Å) and 1 new Si–Si contact at a bonding distance (2.52 Å). So this value isn't comparable with an intact ion's.", "ωB97M-V": 10.16, "PBE0-D3(BJ)": 10.04, "r²SCAN-D4": 10.1, "B2GP-PLYP-D3(BJ)": 10.17}], "agreement": {"margin": 0.05, "all methods": {"on_each_member's_sign": {"agree": 4, "disagree": 0}, "on_each_pair's_order": {"agree": 6, "disagree": 0}}, "PBE0-D3(BJ) against ωB97M-V": {"on_each_member's_sign": {"agree": 4, "disagree": 0}, "on_each_pair's_order": {"agree": 6, "disagree": 0}, "mean_difference": -0.117, "mean_absolute_difference_as_percent_of_the_mean_size": 1.1, "mean_absolute_difference_in_changes_between_members_as_percent_of_their_mean_size": 1.8}, "r²SCAN-D4 against ωB97M-V": {"on_each_member's_sign": {"agree": 4, "disagree": 0}, "on_each_pair's_order": {"agree": 6, "disagree": 0}, "mean_difference": -0.0375, "mean_absolute_difference_as_percent_of_the_mean_size": 0.4, "mean_absolute_difference_in_changes_between_members_as_percent_of_their_mean_size": 8.9}, "B2GP-PLYP-D3(BJ) against ωB97M-V": {"on_each_member's_sign": {"agree": 4, "disagree": 0}, "on_each_pair's_order": {"agree": 6, "disagree": 0}, "mean_difference": -0.0125, "mean_absolute_difference_as_percent_of_the_mean_size": 0.2, "mean_absolute_difference_in_changes_between_members_as_percent_of_their_mean_size": 8.9}}}, {"quantity": "the threshold at 0 K of dissociative attachment, with the electron on what remains, in eV", "methods_and_checks": ["A threshold is the least energy that an electron has to bring for the parts at rest, with no barrier or resonance calculated, and a negative one means that the step gives out energy. Single points in PySCF, in a triple-zeta basis with diffuse functions (quadruple zeta for CCSD(T)), on ωB97X-D3(BJ) structures, with a shared spin–orbit shift and, unless the value is vertical, zero-point energy. A member may never have been made. Each ion has the lowest form that any start reached. Other isomers weren't searched for, and may lie lower. Thresholds of attachment aren't checked against measurements."], "members": [{"member": "e⁻ + TiCl3(hmds) → TiCl2(hmds)⁻ (rearranged) + Cl", "note": "TiCl2(hmds)⁻ has 1 stretched or broken Ti–C bond (3.34 Å). So this value isn't comparable with an intact ion's.", "ωB97M-V": 2.12, "PBE0-D3(BJ)": 2.41, "r²SCAN-D4": 2.85, "B2GP-PLYP-D3(BJ)": 2.72}, {"member": "e⁻ + ZrCl3(hmds) → ZrCl2(hmds)⁻ + Cl", "ωB97M-V": 3.88, "PBE0-D3(BJ)": 4.06, "r²SCAN-D4": 4.13, "B2GP-PLYP-D3(BJ)": 4.04}, {"member": "e⁻ + HfCl3(hmds) → HfCl2(hmds)⁻ + Cl", "ωB97M-V": 4.22, "PBE0-D3(BJ)": 4.3, "r²SCAN-D4": 4.37, "B2GP-PLYP-D3(BJ)": 4.28}, {"member": "e⁻ + SiCl3(hmds) → SiCl2(hmds)⁻ + Cl", "ωB97M-V": 2.29, "PBE0-D3(BJ)": 2.36, "r²SCAN-D4": 2.39, "B2GP-PLYP-D3(BJ)": 2.33}], "agreement": {"margin": 0.05, "all methods": {"on_each_member's_sign": {"agree": 4, "disagree": 0}, "on_each_pair's_order": {"agree": 5, "disagree": 1}}, "PBE0-D3(BJ) against ωB97M-V": {"on_each_member's_sign": {"agree": 4, "disagree": 0}, "on_each_pair's_order": {"agree": 5, "disagree": 0, "too_close_to_tell": 1}, "mean_difference": 0.155, "mean_absolute_difference_as_percent_of_the_mean_size": 5.0, "mean_absolute_difference_in_changes_between_members_as_percent_of_their_mean_size": 9.6}, "r²SCAN-D4 against ωB97M-V": {"on_each_member's_sign": {"agree": 4, "disagree": 0}, "on_each_pair's_order": {"agree": 5, "disagree": 1}, "mean_difference": 0.308, "mean_absolute_difference_as_percent_of_the_mean_size": 9.8, "mean_absolute_difference_in_changes_between_members_as_percent_of_their_mean_size": 25.2}, "B2GP-PLYP-D3(BJ) against ωB97M-V": {"on_each_member's_sign": {"agree": 4, "disagree": 0}, "on_each_pair's_order": {"agree": 5, "disagree": 1}, "mean_difference": 0.215, "mean_absolute_difference_as_percent_of_the_mean_size": 6.9, "mean_absolute_difference_in_changes_between_members_as_percent_of_their_mean_size": 22.6}}}]}